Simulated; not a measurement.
{"material": "amorphous SiO₂/largely crystalline HfO₂ with an oxide layer of 50% Pb and 50% Sr", "family": "dipole layers between amorphous silica and largely crystalline hafnia", "design": {"dopant": "Sr", "codopant": "Pb", "share": 50}, "added_cations_1e14_per_cm2": {"Pb": 3.63, "Sr": 3.63}, "method": "Learned potentials made this structure. NEP89 quenched the two films, and PET-MAD relaxed them, and then, with every mass set to 25 u, melted the middle of the stack at 5000 K, held it at 3200 K for 4.5 ps, cooled it to 1400 K in 9 ps and then to 100 K, and relaxed it. r²SCAN at 500 eV (PAW, Γ point, dipole correction) then relaxed it for up to 12 steps, towards 0.12 eV/Å. Atoms tagged 0 stayed where the potentials put them, and those tagged 2 moved as one body. The undoped stacks' and crystalline oxides' values were calculated beforehand in the DFT code, with the same PAW files. A threshold shift is the vacuum step of a blank, which is the same stack with a layer of HfO₂, less this stack's.", "check_against_measurements": "This method missed its check: for six elements, differences between mean shifts were 0.32 V off, where 0.25 was allowed and predicting no change gives 0.44. That supports a large change's direction, and not its size. The other quantities are unchecked. No measured shift was compared for Pb. Measured with Sr alone, in other stacks: the most negative of five caps of unknown dose (Kirsch et al., Applied Physics Letters, 2008), whose shifts were 0.25 to 0.6 V in size (Sivasubramani et al., VLSI Symposium 2007).", "limits": "There is no silicon channel, gate metal or fixed charge, and the layer was put at the interface by hand. The potentials have no explicit long-range electrostatics. PET-MAD's energies favour large dipoles more than r²SCAN's do, so it probably exaggerates differences between layers. The slab's free faces can set its gap. The melt's height is fixed by an assumed volume for each oxide, which the added thickness mostly repeats.", "note": "This is one small glass. Its step scatters from glass to glass by 0.6 to 1.2 V, depending on the layer, so only the mean of many is a prediction. A state's shares are as the DFT code divides it among the atoms, and another division would give other shares.", "zero_of_the_shifts": "The blank only adds HfO₂ to HfO₂, which should shift nothing, yet its vacuum step lies 0.26 ± 0.05 V from that of the stack with no layer, for an unknown cause. So the zero of these shifts is unsure by about that much, and those from the blank were mostly more negative than the measured ones.", "threshold_shift_of_all_cells_V": {"mean": -1.064, "standard_error": 0.081, "cells": 126, "mean_from_the_stack_with_no_layer": -0.791}, "r2SCAN": {"vacuum_step_hafnia_less_silica_eV": -0.486, "slab_gap_eV": 3.117, "highest_filled_state_shares": {"Si": 0.02, "O": 0.78, "Hf": 0.02, "Pb": 0.17, "Sr": 0.01}, "lowest_empty_state_shares": {"Si": 0.01, "O": 0.37, "Hf": 0.11, "Pb": 0.51, "Sr": 0.01}, "threshold_shift_V": -1.596, "largest_force_left_eV_per_angstrom": 0.109, "dopants": {"Pb": {"effective_coordination_number": 3.9, "oxygen_bond_angstrom": 2.388, "share_of_its_oxygens_on_Si": 0.79, "share_of_its_oxygens_on_Hf": 0.14}, "Sr": {"effective_coordination_number": 4.62, "oxygen_bond_angstrom": 2.509, "share_of_its_oxygens_on_Si": 0.41, "share_of_its_oxygens_on_Hf": 0.53}}, "Si_O_Si_bridges": 44, "oxygens_on_one_Si": 9, "O_O_bonds": 0}, "structure_from_the_learned_potentials": {"cell_angstrom": [10.5, 10.5, 29.0], "elements": "Si Si Si O O Si O Si O O O O O Si O Si O Si O O O Si O O Si O O O O O Si Si Si O Si Si O Si O O O O Si O Si O O O O O Si Si O O O Si Si O O O Si O O Si O O O O O O O O Hf O O O Hf O O O O O O O O O O O Hf Hf O O O O Hf O Hf Hf Hf Hf Hf O O O O Hf O Hf O Hf Hf O O O O Hf O O Hf O Hf Hf Hf O O Hf Hf O Hf Hf O O O O Hf O O O O O O O O O Pb O Pb O O O O O Sr O Sr Sr Sr Pb O Pb", "tags": "1000001001111010101000100000111111001100000110100011111111101111011010001222122122122221111112211121212112121222112111222112211122122121112212211111111111111111", "positions_angstrom": [[3.304, 4.821, 11.072], [4.351, 6.326, 8.625], [2.448, 8.462, 7.777], [2.838, 4.144, 5.936], [7.627, 9.33, 5.079], [5.653, 1.527, 7.526], [5.214, 0.804, 8.88], [7.677, 0.293, 5.773], [6.146, 0.677, 6.206], [5.408, 9.883, 12.65], [8.588, 6.233, 12.423], [4.08, 6.014, 10.218], [6.381, 7.514, 11.763], [7.079, 5.138, 5.879], [1.225, 2.128, 11.428], [1.261, 4.443, 6.186], [2.039, 4.51, 10.119], [0.442, 7.311, 6.127], [4.918, 9.186, 10.266], [1.574, 8.473, 6.393], [0.241, 3.421, 5.385], [9.214, 2.897, 5.701], [6.613, 4.789, 11.478], [8.537, 1.519, 5.042], [8.112, 7.9, 5.709], [5.745, 7.101, 8.467], [7.882, 7.853, 7.33], [10.353, 6.924, 7.578], [9.037, 2.459, 11.995], [10.117, 0.233, 11.276], [0.066, 7.456, 9.12], [9.146, 9.447, 11.126], [7.301, 6.198, 11.361], [0.071, 6.013, 9.858], [7.291, 6.694, 8.319], [4.309, 4.074, 6.615], [7.507, 9.78, 11.017], [9.326, 7.338, 13.471], [3.362, 9.729, 8.124], [4.557, 2.524, 6.927], [8.149, 4.062, 5.317], [8.451, 0.153, 7.191], [8.473, 1.536, 8.059], [9.567, 8.482, 9.884], [4.088, 10.3, 9.443], [7.405, 5.312, 7.471], [1.464, 8.287, 9.066], [3.285, 7.091, 7.691], [7.002, 2.208, 8.129], [9.685, 7.836, 5.274], [6.072, 9.059, 11.427], [6.599, 1.147, 15.509], [7.843, 6.48, 9.813], [2.888, 5.248, 12.557], [7.536, 10.311, 15.269], [2.831, 1.901, 11.347], [10.047, 1.916, 10.821], [8.928, 1.365, 9.577], [3.455, 1.334, 12.723], [4.376, 4.826, 8.049], [4.398, 0.317, 13.557], [3.85, 3.205, 11.054], [2.619, 9.955, 18.14], [0.648, 4.547, 9.366], [0.984, 4.418, 7.806], [10.203, 3.382, 9.91], [3.061, 0.705, 10.265], [9.368, 2.627, 7.299], [9.337, 8.721, 12.58], [7.318, 6.586, 5.144], [1.026, 5.926, 5.549], [5.529, 4.662, 5.689], [1.255, 9.944, 19.733], [3.813, 6.381, 22.135], [6.3, 1.135, 23.894], [3.813, 9.88, 22.137], [6.349, 3.086, 19.772], [6.342, 6.381, 21.938], [1.095, 6.377, 21.958], [5.153, 4.74, 20.253], [6.299, 4.632, 23.892], [3.5, 1.127, 23.955], [2.563, 1.422, 19.544], [8.74, 8.129, 23.958], [1.054, 4.628, 23.915], [6.3, 8.137, 23.887], [9.069, 2.874, 22.143], [2.383, 4.445, 19.666], [6.444, 9.606, 19.757], [2.292, 10.092, 16.077], [5.156, 8.079, 20.264], [7.85, 2.982, 18.438], [5.097, 6.462, 18.196], [6.342, 9.888, 21.933], [2.351, 6.378, 23.538], [7.791, 2.255, 15.27], [1.301, 6.347, 19.815], [4.248, 1.048, 18.164], [10.187, 1.126, 22.438], [9.078, 4.62, 18.794], [7.592, 9.879, 23.522], [2.51, 6.43, 18.231], [1.096, 9.879, 21.957], [3.221, 1.295, 16.477], [4.788, 3.028, 18.438], [2.351, 2.877, 23.538], [0.083, 3.158, 18.133], [10.184, 4.626, 22.44], [7.786, 9.472, 18.175], [7.592, 6.379, 23.525], [2.351, 9.878, 23.538], [9.069, 9.877, 22.141], [10.428, 8.096, 20.361], [5.692, 1.086, 20.047], [6.344, 2.877, 21.935], [1.161, 2.809, 19.84], [7.89, 6.315, 18.213], [7.717, 8.012, 20.221], [7.592, 2.875, 23.524], [3.5, 8.128, 23.954], [4.931, 4.631, 22.419], [3.81, 4.845, 18.209], [6.471, 6.371, 19.795], [1.097, 2.872, 21.956], [3.815, 2.88, 22.139], [9.164, 8.015, 18.782], [3.66, 8.097, 18.354], [10.352, 6.319, 18.411], [4.93, 8.132, 22.416], [4.932, 1.13, 22.418], [5.091, 9.636, 18.277], [1.056, 8.13, 23.915], [8.738, 4.625, 23.956], [0.579, 0.543, 15.711], [10.185, 8.129, 22.44], [5.448, 1.27, 14.354], [10.394, 4.606, 20.354], [7.667, 4.717, 20.229], [1.056, 1.13, 23.915], [8.742, 1.125, 23.957], [3.164, 4.582, 16.391], [9.07, 6.378, 22.146], [3.498, 4.63, 23.953], [10.198, 3.726, 14.586], [0.302, 4.662, 12.546], [3.411, 9.895, 14.401], [9.488, 0.922, 13.94], [8.469, 7.464, 14.818], [10.479, 9.529, 18.257], [10.486, 1.094, 20.272], [5.978, 1.177, 16.969], [2.391, 8.194, 19.969], [9.122, 0.998, 17.544], [0.298, 6.736, 13.75], [2.587, 6.402, 14.815], [1.47, 2.942, 16.041], [6.797, 2.587, 10.881], [8.189, 4.402, 14.93], [3.066, 8.198, 16.386], [6.836, 8.371, 16.025]]}, "structure_after_r2SCAN": {"cell_angstrom": [10.5, 10.5, 29.0], "elements": "Si Si Si O O Si O Si O O O O O Si O Si O Si O O O Si O O Si O O O O O Si Si Si O Si Si O Si O O O O Si O Si O O O O O Si Si O O O Si Si O O O Si O O Si O O O O O O O O Hf O O O Hf O O O O O O O O O O O Hf Hf O O O O Hf O Hf Hf Hf Hf Hf O O O O Hf O Hf O Hf Hf O O O O Hf O O Hf O Hf Hf Hf O O Hf Hf O Hf Hf O O O O Hf O O O O O O O O O Pb O Pb O O O O O Sr O Sr Sr Sr Pb O Pb", "tags": "1000001001111010101000100000111111001100000110100011111111101111011010001222122122122221111112211121212112121222112111222112211122122121112212211111111111111111", "positions_angstrom": [[3.339, 4.759, 11.041], [4.351, 6.326, 8.625], [2.448, 8.462, 7.777], [2.838, 4.144, 5.936], [7.627, 9.33, 5.079], [5.653, 1.527, 7.526], [5.195, 0.814, 8.872], [7.677, 0.293, 5.773], [6.146, 0.677, 6.206], [5.536, 10.17, 12.372], [8.627, 6.305, 12.391], [4.093, 5.993, 10.22], [6.417, 7.593, 11.778], [7.079, 5.138, 5.879], [1.269, 2.106, 11.417], [1.261, 4.443, 6.186], [2.106, 4.452, 10.054], [0.442, 7.311, 6.127], [4.973, 9.116, 10.161], [1.574, 8.473, 6.393], [0.241, 3.421, 5.385], [9.214, 2.897, 5.701], [6.611, 4.849, 11.53], [8.537, 1.519, 5.042], [8.112, 7.9, 5.709], [5.745, 7.101, 8.467], [7.882, 7.853, 7.33], [10.353, 6.924, 7.578], [9.081, 2.405, 11.999], [10.197, 0.209, 11.167], [0.105, 7.42, 9.117], [9.19, 9.45, 11.044], [7.315, 6.248, 11.379], [0.123, 5.987, 9.857], [7.291, 6.694, 8.319], [4.309, 4.074, 6.615], [7.576, 9.768, 10.842], [9.426, 7.384, 13.406], [3.362, 9.729, 8.124], [4.557, 2.524, 6.927], [8.149, 4.062, 5.317], [8.451, 0.153, 7.191], [8.473, 1.536, 8.059], [9.603, 8.437, 9.856], [4.114, 10.274, 9.443], [7.405, 5.312, 7.471], [1.489, 8.265, 9.072], [3.285, 7.091, 7.691], [7.002, 2.208, 8.129], [9.685, 7.836, 5.274], [6.141, 9.113, 11.31], [6.842, 1.11, 15.311], [7.84, 6.491, 9.814], [2.871, 5.136, 12.521], [7.719, 10.274, 14.86], [2.868, 1.869, 11.39], [10.085, 1.909, 10.805], [8.933, 1.38, 9.568], [3.437, 1.385, 12.834], [4.376, 4.826, 8.049], [4.581, 0.415, 13.484], [3.899, 3.15, 11.034], [2.869, 9.564, 17.938], [0.686, 4.52, 9.368], [0.984, 4.418, 7.806], [10.245, 3.355, 9.9], [3.136, 0.618, 10.377], [9.368, 2.627, 7.299], [9.332, 8.798, 12.545], [7.318, 6.586, 5.144], [1.026, 5.926, 5.549], [5.529, 4.662, 5.689], [1.483, 9.49, 19.492], [4.084, 5.949, 21.873], [6.571, 0.703, 23.632], [4.084, 9.449, 21.875], [6.618, 2.658, 19.542], [6.614, 5.95, 21.676], [1.367, 5.945, 21.697], [5.42, 4.335, 19.996], [6.57, 4.2, 23.63], [3.772, 0.695, 23.693], [2.853, 1.012, 19.38], [9.011, 7.697, 23.696], [1.326, 4.196, 23.653], [6.571, 7.706, 23.626], [9.341, 2.442, 21.881], [2.643, 4.035, 19.402], [6.7, 9.184, 19.497], [2.526, 9.783, 15.887], [5.427, 7.66, 20.001], [8.143, 2.496, 18.276], [5.355, 6.064, 17.932], [6.613, 9.456, 21.672], [2.623, 5.946, 23.276], [8.039, 2.222, 15.235], [1.56, 5.916, 19.543], [4.486, 0.666, 17.985], [10.458, 0.694, 22.176], [9.341, 4.165, 18.561], [7.864, 9.447, 23.26], [2.762, 6.027, 17.94], [1.368, 9.447, 21.695], [3.386, 1.005, 16.375], [5.07, 2.625, 18.207], [2.623, 2.445, 23.276], [0.364, 2.725, 17.889], [10.456, 4.194, 22.178], [8.022, 9.063, 17.853], [7.864, 5.947, 23.263], [2.623, 9.446, 23.277], [9.34, 9.445, 21.879], [10.67, 7.668, 20.072], [5.945, 0.659, 19.817], [6.616, 2.445, 21.673], [1.443, 2.384, 19.592], [8.15, 5.821, 17.931], [7.986, 7.59, 19.896], [7.864, 2.443, 23.262], [3.771, 7.696, 23.692], [5.202, 4.199, 22.157], [4.084, 4.433, 17.964], [6.736, 5.942, 19.521], [1.368, 2.44, 21.694], [4.086, 2.448, 21.877], [9.421, 7.57, 18.455], [3.904, 7.697, 18.101], [10.619, 5.878, 18.134], [5.201, 7.7, 22.154], [5.204, 0.699, 22.156], [5.338, 9.241, 18.035], [1.327, 7.698, 23.653], [9.01, 4.193, 23.694], [0.803, 0.206, 15.507], [10.457, 7.697, 22.178], [5.662, 1.408, 14.2], [10.668, 4.18, 20.097], [7.934, 4.296, 19.984], [1.328, 0.698, 23.653], [9.014, 0.693, 23.695], [3.433, 4.142, 16.174], [9.341, 5.946, 21.884], [3.77, 4.198, 23.691], [10.473, 4.042, 14.674], [0.366, 4.723, 12.513], [3.82, 9.804, 14.326], [9.651, 0.706, 13.785], [8.691, 7.455, 14.828], [10.746, 9.073, 17.971], [10.737, 0.657, 19.994], [6.202, 0.78, 16.728], [2.65, 7.754, 19.721], [9.432, 0.608, 17.352], [0.434, 6.838, 13.531], [2.533, 6.024, 14.86], [1.676, 2.619, 15.75], [6.856, 2.613, 10.987], [8.368, 4.442, 14.951], [3.283, 7.88, 16.132], [6.894, 8.416, 15.805]]}, "run_times": ["melt and quench of 2 cells with the learned potential PET-MAD, 64 runs (160 atoms): 3,573 to 6,079 s each on 4 vCPUs (AMD EPYC, Intel Xeon).", "r²SCAN relaxation, 128 runs (160 atoms): 104 to 586 s each on 16 vCPUs (AMD EPYC, Intel Xeon).", "HSE06 single point, 4 runs (160 atoms): 405 to 635 s each on 16 vCPUs (AMD EPYC)."]}